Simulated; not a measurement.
{"formula": "SrVO(PO4)", "space_group": "C2/c", "property": "phonon spectrum", "method": {"name": "harmonic phonons by finite displacements in r²SCAN+U", "program": "The DFT code for the forces and phonopy 4.13 for the interpolation, with our own scripts for the force constants and sums", "known_error": "In our tests of r²SCAN on magnetic insulators, mostly with a U, the highest optical frequency at Γ, without any longitudinal shift, was typically 1% from the measured one and at worst 35% (17 crystals), and the entropy, which lacks the spins' part, up to 22% too low (4)."}, "notes": ["The force constants are from frozen waves at 6 distinct wavevectors, on a superlattice that is at least 11 Å across.", "The LO–TO splitting is from Born charges and ε∞ found by perturbation theory with PBEsol+U, on the crystal as relaxed in PBEsol+U, with a U of 2.4 eV on V, so the longitudinal modes and the highest frequency are less sure than the rest.", "The optical frequencies at Γ are without the shift of the longitudinal modes.", "The sums over the modes are given whether or not the crystal survives to each temperature, and leave out anharmonicity, thermal expansion and the spins' part.", "An instability between the calculated wavevectors could be missed, as could a weak one to a uniform strain.", "The Debye temperature is that of a Debye spectrum with the same mean frequency, and can lie far from the usual one, which rests on the sound waves.", "A negative frequency is an imaginary one.", "Wavevectors q are in the reciprocal axes of the conventional cell. After ≡ comes the shortest equivalent one.", "The remaining notes are on the crystal's structure and ground state.", "In our tests on oxides, the gap in r²SCAN with a U missed measured ones by 0.5 eV on average, and was about as often too wide as too narrow.", "r²SCAN+U can choose the wrong magnetic order, or give one to a crystal that really has none."], "caution": "Some of these results are doubtful; see the notes after them.", "structure": {"cell": {"a": 6.713, "b": 8.987, "c": 7.021, "beta": 112.97}, "sites": [["Sr", "4e", 0, 0.3315, 0.25], ["V", "4a", 0, 0, 0], ["P", "4e", 0, 0.6834, 0.25], ["O", "4e", 0, 0.0635, 0.25], ["O", "8f", 0.0988, 0.2186, 0.6275], ["O", "8f", 0.1723, 0.4187, 0.9063]], "relaxed_in": "r²SCAN+U (U = 1 eV on V)", "starting_structure": "a calculated one from the Alexandria database"}, "values": {"has_imaginary_modes": false, "highest_frequency_cm-1": 1091, "optical_frequencies_at_gamma_cm-1": [66, 90, 122, 145, 155, 159, 164, 197, 214, 223, 237, 243, 248, 252, 261, 270, 281, 287, 296, 298, 300, 316, 332, 392, 425, 427, 462, 465, 523, 544, 571, 573, 582, 586, 586, 630, 652, 937, 944, 977, 991, 998, 999, 1013, 1064], "highest_longitudinal_frequency_at_gamma_cm-1": 1088, "frequencies_at_zone_boundary_cm-1": {"q = (1, 0, 0) ≡ (0, 1, 0)": [38, 73, 107, 112, 116, 134, 158, 158, 175, 181, 199, 211, 225, 238, 239, 241, 250, 251, 257, 265, 265, 284, 287, 318, 336, 354, 398, 423, 445, 446, 487, 532, 544, 573, 582, 584, 586, 586, 627, 653, 940, 941, 993, 993, 1003, 1011, 1056, 1083], "q = (1/2, 1/2, 1/2)": [50, 83, 120, 121, 135, 140, 152, 156, 168, 186, 194, 214, 222, 228, 239, 241, 250, 257, 262, 277, 288, 298, 311, 313, 326, 343, 414, 418, 426, 437, 459, 475, 545, 571, 576, 579, 595, 596, 683, 685, 938, 941, 985, 988, 993, 1008, 1014, 1042], "q = (1/2, 1/2, 0)": [60, 80, 94, 128, 134, 138, 145, 157, 168, 181, 185, 198, 212, 225, 227, 237, 243, 249, 257, 262, 293, 308, 309, 311, 315, 375, 393, 425, 442, 468, 477, 487, 558, 576, 578, 582, 586, 602, 631, 652, 940, 940, 991, 997, 1000, 1006, 1059, 1091], "q = (0, 0, 1/2)": [67, 67, 86, 86, 115, 115, 147, 147, 183, 183, 212, 212, 230, 230, 252, 252, 260, 260, 264, 264, 290, 290, 305, 305, 344, 344, 406, 406, 444, 444, 467, 467, 562, 562, 579, 579, 591, 591, 686, 686, 940, 940, 984, 984, 997, 997, 1023, 1023], "q = (1, 0, 1/2) ≡ (0, 1, 1/2)": [74, 74, 114, 114, 129, 129, 155, 155, 184, 184, 217, 217, 238, 238, 244, 244, 246, 246, 254, 254, 294, 294, 310, 310, 338, 338, 413, 413, 425, 425, 478, 478, 561, 561, 574, 574, 594, 594, 683, 683, 940, 940, 991, 991, 997, 997, 1030, 1030]}, "dispersion_cm-1": {"(ζ, 0, 0)": {"ζ = 0": [0, 0, 0, 66, 91, 122, 145, 155, 159, 167, 211, 214, 223, 237, 243, 248, 261, 270, 281, 282, 296, 298, 300, 316, 332, 345, 392, 425, 427, 462, 465, 523, 559, 571, 573, 586, 586, 586, 630, 652, 937, 944, 988, 998, 999, 1013, 1064, 1066], "ζ = 1/2*": [60, 72, 83, 106, 113, 149, 153, 162, 170, 186, 187, 203, 214, 225, 225, 242, 246, 252, 262, 281, 283, 304, 306, 316, 322, 351, 399, 427, 434, 459, 471, 495, 557, 571, 584, 586, 591, 592, 631, 652, 937, 939, 993, 999, 1008, 1009, 1070, 1071], "ζ = 1": [38, 73, 107, 112, 116, 134, 158, 158, 175, 181, 199, 211, 225, 238, 239, 241, 250, 251, 257, 265, 265, 284, 287, 318, 336, 354, 398, 423, 445, 446, 487, 532, 544, 573, 582, 584, 586, 586, 627, 653, 940, 941, 993, 993, 1003, 1011, 1056, 1083]}, "(0, ζ, 0)": {"ζ = 0": [0, 0, 0, 66, 90, 122, 145, 159, 159, 164, 197, 217, 223, 237, 243, 252, 261, 270, 273, 281, 287, 296, 300, 316, 318, 392, 401, 427, 441, 462, 465, 527, 544, 571, 581, 586, 586, 589, 630, 652, 939, 944, 977, 991, 998, 1013, 1064, 1088], "ζ = 1/2*": [-23, 66, 74, 97, 132, 140, 150, 151, 167, 168, 196, 197, 216, 233, 235, 240, 249, 257, 268, 281, 286, 292, 302, 316, 322, 367, 407, 426, 429, 475, 483, 516, 543, 567, 579, 583, 589, 597, 628, 652, 937, 945, 973, 998, 1003, 1011, 1063, 1087], "ζ = 1": [38, 73, 107, 112, 116, 134, 158, 158, 175, 181, 199, 211, 225, 238, 239, 241, 250, 251, 257, 265, 265, 284, 287, 318, 336, 354, 398, 423, 445, 446, 487, 532, 544, 573, 582, 584, 586, 586, 627, 653, 940, 941, 993, 993, 1003, 1011, 1056, 1083]}, "(0, 0, ζ)": {"ζ = 0": [0, 0, 0, 66, 98, 122, 145, 155, 159, 165, 200, 214, 223, 237, 248, 250, 259, 261, 271, 281, 288, 296, 298, 302, 316, 332, 392, 425, 427, 462, 465, 523, 548, 571, 573, 583, 586, 586, 630, 709, 937, 944, 977, 998, 999, 1013, 1015, 1064], "ζ = 1/4*": [27, 50, 75, 76, 116, 120, 130, 153, 168, 176, 207, 216, 224, 234, 248, 253, 262, 262, 269, 271, 273, 298, 303, 317, 318, 340, 403, 416, 425, 459, 460, 500, 555, 567, 578, 580, 589, 591, 650, 704, 937, 941, 975, 997, 998, 1010, 1016, 1044], "ζ = 1/2": [67, 67, 86, 86, 115, 115, 147, 147, 183, 183, 212, 212, 230, 230, 252, 252, 260, 260, 264, 264, 290, 290, 305, 305, 344, 344, 406, 406, 444, 444, 467, 467, 562, 562, 579, 579, 591, 591, 686, 686, 940, 940, 984, 984, 997, 997, 1023, 1023]}}, "density_of_states": {"bin_width_cm-1": 100, "percent_of_modes": [6, 17, 23, 10, 11, 13, 4, 0, 0, 9, 7]}, "mean_frequency_cm-1": 436, "mean_frequency_by_element_cm-1": {"Sr": 139, "V": 281, "P": 636, "O": 486}, "debye_temperature_of_the_mean_frequency_K": 836, "widest_gap_cm-1": 219, "branch_groups": [{"branches": 32, "range_cm-1": [0, 532], "kinetic_energy_percent": {"O": 57, "Sr": 19, "V": 17}}, {"branches": 6, "range_cm-1": [542, 602], "kinetic_energy_percent": {"O": 76, "P": 21}}, {"branches": 2, "range_cm-1": [627, 713], "kinetic_energy_percent": {"O": 85, "V": 14}}, {"branches": 2, "range_cm-1": [932, 945], "kinetic_energy_percent": {"O": 98}}, {"branches": 6, "range_cm-1": [973, 1091], "kinetic_energy_percent": {"O": 57, "P": 42}}], "zero_point_energy_meV_per_atom": 81.1, "vibrational_free_energy_meV_per_atom": {"50 K": 81, "100 K": 80, "200 K": 71, "298 K": 56, "600 K": -22, "1000 K": -180}, "vibrational_entropy_J_per_K_mol_atoms": {"50 K": 1.1, "100 K": 4.3, "200 K": 11.4, "298 K": 17.6, "600 K": 31.7, "1000 K": 43.5}, "isochoric_heat_capacity_J_per_K_mol_atoms": {"50 K": 2.4, "100 K": 7.1, "200 K": 13.7, "298 K": 17.4, "600 K": 22.2, "1000 K": 23.8}, "isochoric_specific_heat_at_298_K_J_per_g_K": 0.558, "mean_on_site_force_constant_N_per_m": {"Sr": 129, "V": 302, "P": 969, "O": 295}, "rms_displacement_along_one_axis_at_298_K_Å": null, "rms_displacement_along_one_axis_at_0_K_Å": null, "rms_displacement_by_axis_at_298_K_Å": null}, "ground_state": {"method": "r²SCAN+U", "program": "dft", "energy_above_hull_meV_per_atom": 31, "magnetic_order": "ferromagnetic", "kind_of_order_is_decided_in_this_method": false}, "notes_on_the_results": {"notes": ["No mode is imaginary at the wavevectors that were calculated. Between them the interpolation dips to 28i cm⁻¹ in a few modes, which is probably its own error. Calculated directly at q = (0, 2/5, 0), where it gave 28i, the lowest mode is 26 cm⁻¹.", "The zone's boundary is listed only where a wave doubles the cell. The softest mode there has 77% of its kinetic energy on Sr and 15% on O. Sr moves furthest.", "The displacements are unsettled and may be far off, and the sums at 50 to 200 K are less sure than the rest, since they rest on the longest waves, which the interpolation makes too soft.", "The forces are those of its calculated ferromagnetic order at 0 K.", "The dispersion's lines are in the reciprocal axes of the conventional cell, and run from Γ up to the wave that doubles the primitive cell. A point with * is interpolated, which is least sure for the lowest branches, and can make a real mode imaginary. At ζ = 0 the longitudinal modes have their shift for that direction. Here the interpolation may well make the lowest modes too soft.", "The remaining notes are on the crystal's structure and ground state.", "The magnetic order is undecided, since the lowest states are too close to rank with confidence."]}, "run_times": {"this_property": ["r²SCAN+U single point, 138 runs (spin-polarised): from 23 s (16 atoms, 288 k-points) to 16 min (80 atoms, 72 k-points) on 16 vCPUs (AMD EPYC), summing to 7.7 h.", "PBEsol+U single point, 4 runs (16 atoms, spin-polarised): from 9 s (30 k-points, light settings) to 15 s (48 k-points) on 4 vCPUs (AMD EPYC), summing to 46 s.", "PBEsol+U single point, 2 runs (16 atoms, spin-polarised): 13 s (245 k-points) and 16 s (240 k-points) on 16 vCPUs (AMD EPYC).", "PBEsol+U search for the lowest filling of the orbitals, 2 runs (16 atoms, 18 k-points, spin-polarised, light settings): 6 s to 2.3 min each on 4 vCPUs (AMD EPYC).", "PBEsol+U relaxation (16 atoms, 100 k-points, spin-polarised, 6 steps): 13 s on 16 vCPUs (AMD EPYC).", "PBEsol+U single point with band energies, 2 runs (16 atoms, 245 k-points, spin-polarised): 13 s (bands at 50 k-points) and 21 s (bands at 196 k-points) on 16 vCPUs (AMD EPYC).", "PBEsol+U DFPT permittivity and Born charges with their ground state (16 atoms, 120 k-points, further k-points of its own for the field's response, spin-polarised): 2.0 min on 16 vCPUs (AMD EPYC).", "phonopy, phonon spectrum and thermal properties from given force constants (16 atoms): 5 s on 4 vCPUs (AMD EPYC).", "phonopy, phonon density of states from given force constants (16 atoms): 3 s on 4 vCPUs (AMD EPYC).", "phonopy, phonon dispersion from given force constants (16 atoms): 2 s on 4 vCPUs (AMD EPYC).", "Together these used 124 vCPU-hours."]}}